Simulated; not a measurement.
{"formula": "C22H18Cl2N2Pd", "space_group": "P-1", "property": "Bader charges", "method": {"name": "r²SCAN+rVV10, with Bader's analysis of the density", "program": "our DFT code", "known_error": "In our tests on over 100 crystals, our DFT code's and VASP's mean charges of an element differed by 0.01 e in the median, and by about 0.3 e at most, in perchlorates, where our DFT code's match a calculation with all the electrons."}, "notes": ["Sites are numbered by element in the order of the structure's list, and are given only where an element's atoms differ by 0.05 e or more.", "A Bader charge is not an oxidation state: in a salt it's usually smaller, and in an alloy it also counts how the atoms share the space.", "Our own script averages the atoms' charges, and gives any maximum of the density on a bond between two like atoms of a non-metal or metalloid to those atoms.", "The remaining notes are on the crystal's structure and ground state.", "In a crystal of molecules, the gap in r²SCAN+rVV10 was typically 35 to 45% narrower than by G₀W₀ in our tests."], "structure": {"cell": {"a": 6.476, "b": 6.981, "c": 10.695, "alpha": 72.93, "beta": 88.46, "gamma": 76.5}, "sites": [["N", "2i", 0.2397, 0.7626, 0.0937], ["H", "2i", 0.0439, 0.8768, 0.4126], ["H", "2i", 0.0102, 0.3401, 0.3647], ["H", "2i", 0.0463, 0.6559, 0.2408], ["H", "2i", 0.2426, 0.0004, 0.7568], ["H", "2i", 0.241, 0.4237, 0.9307], ["H", "2i", 0.2975, 0.6728, 0.7204], ["H", "2i", 0.3527, 0.6956, 0.5145], ["H", "2i", 0.4044, 0.9172, 0.2951], ["H", "2i", 0.4536, 0.8564, 0.9546], ["Pd", "1a", 0, 0, 0], ["C", "2i", 0.1065, 0.1658, 0.5643], ["C", "2i", 0.1368, 0.2877, 0.4399], ["C", "2i", 0.2067, 0.6299, 0.207], ["C", "2i", 0.2701, 0.094, 0.6601], ["C", "2i", 0.3326, 0.3383, 0.4099], ["C", "2i", 0.3699, 0.4716, 0.2807], ["C", "2i", 0.3953, 0.4102, 0.8879], ["C", "2i", 0.4282, 0.5477, 0.7707], ["C", "2i", 0.435, 0.7452, 0.0466], ["C", "2i", 0.4662, 0.1414, 0.6311], ["C", "2i", 0.4965, 0.2626, 0.507], ["Cl", "2i", 0.0774, 0.1861, 0.1324]], "relaxed_in": "r²SCAN+rVV10", "starting_structure": "a measured one from the Crystallography Open Database"}, "values": {"mean_charges_e": {"N": -1.27, "H": 0.07, "Pd": 0.73, "C": 0.07, "Cl": -0.57}, "charges_of_unlike_sites_e": {"H1": 0.06, "H2": 0.05, "H3": 0.1, "H4": 0.06, "H5": 0.13, "H6": 0.08, "H7": 0.04, "H8": 0.08, "H9": 0.09, "C1": -0.04, "C2": -0.03, "C3": 0.52, "C4": -0.06, "C5": -0.01, "C6": 0.02, "C7": -0.01, "C8": -0.03, "C9": 0.5, "C10": -0.03, "C11": -0.03}, "mean_basin_volumes_Å3": {"N": 11.6, "H": 6.1, "Pd": 19.5, "C": 10.7, "Cl": 30.8}}, "ground_state": {"method": "r²SCAN+rVV10", "program": "our DFT code", "energy_above_hull_meV_per_atom": 199, "magnetic_order": "none"}, "notes_on_the_results": {"notes": ["The remaining notes are on the crystal's structure and ground state.", "Its volume ends 5% smaller than in the measured structure from which it began. The calculation leaves out thermal and zero-point expansion."]}, "run_times": {"this_property": ["Our DFT code, r²SCAN+rVV10 single point with Bader charges (45 atoms, 90 k-points): 43 s on 16 vCPUs (Intel Xeon)."]}}